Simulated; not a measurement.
{"formula": "Ta2Ru5ZnB2", "space_group": "P4/mbm", "property": "orbital make-up of the electronic states", "method": {"name": "r²SCAN, with Löwdin's projections of the states", "program": "our DFT code", "known_error": "In our tests on 61 crystals, our DFT code and VASP agreed within 0.05 eV on a centre and 1 point on a share nine times in ten, but another choice of orbitals often changes a share by 10 to 60% of itself, and typically moves a centre by 0.1 eV, or by 0.3 for an early metal's d and 0.7 for a metal's p."}, "notes": ["Our DFT code projects the states on free atoms' orbitals, made orthogonal by Löwdin's method, and our own script averages over energy, so counts and shares are approximate.", "A shell's centre is the mean energy of the middle 80% of its filled states, over all its element's atoms, and its marks are the means around their 10% and 90% points. Its count includes its share of the bonds, so a formally empty shell has one too.", "In our tests against measurement (in arXiv:1505.05245 and arXiv:2007.11150), r²SCAN put the d states of Zn and Cd 1.6 to 3.2 eV too high.", "Energies are from the Fermi level, and states are counted down to −12 eV, or −17 for Ta 5d, Zn 3d and B 2p. A shell may have gaps between its marks, so its centre is a mean and needn't be a level. Weight in a distant band can pull a mark far out, and the centre too.", "Densities of states are of both spins, and are converged to about 5%, except beside narrow peaks and in dips. Those at the Fermi level are averaged over about 0.1 eV, so beside a steep edge they take in its tail.", "The rest of the states lies in shells that aren't named, such as most elements' outer s, or in no orbital, as between the atoms. Most metals' empty p shells aren't projected on, so their neighbours' counts and shares take in part of that weight.", "These states are calculated without spin–orbit coupling, which would split Ta 5d."], "structure": {"cell": {"a": 9.196, "c": 3.004}, "sites": [["Ta", "4g", 0.1768, 0.6768, 0], ["Ru", "2c", 0, 0.5, 0.5], ["Ru", "8j", 0.0714, 0.2149, 0.5], ["Zn", "2a", 0, 0, 0], ["B", "4g", 0.3741, 0.8741, 0]], "relaxed_in": "r²SCAN", "starting_structure": "a calculated one from the Alexandria database"}, "values": {"filled_shells": {"Ta 5d": {"electrons_per_atom": 3.7, "centre_eV": -2.99, "lower_mark_eV": -5.8, "upper_mark_eV": -0.8}, "Ru 4d": {"electrons_per_atom": 7.3, "centre_eV": -2.87, "lower_mark_eV": -5.9, "upper_mark_eV": -0.7}, "Zn 3d": {"electrons_per_atom": 9.9, "centre_eV": -7.01, "lower_mark_eV": -7.3, "upper_mark_eV": -6.0}, "B 2p": {"electrons_per_atom": 2.5, "centre_eV": -4.49, "lower_mark_eV": -6.6, "upper_mark_eV": -1.6}}, "states_at_the_fermi_level_per_eV_per_atom": 0.46, "mean_states_per_eV_per_atom_in_ranges_from_the_fermi_level": {"−1.5 to 0 eV": 0.82, "−0.3 to 0 eV": 0.6, "0 to 0.3 eV": 0.4, "0 to 1.5 eV": 0.35}, "shares_at_the_fermi_level_percent": {"Ru 4d": 65, "Ta 5d": 21, "B 2p": 3, "Zn 3d": 1, "the rest": 9}, "states_at_the_fermi_level_per_eV_per_atom_of_its_element": {"Ta 5d": 0.48, "Ru 4d": 0.6, "Zn 3d": 0.049, "B 2p": 0.078}}, "ground_state": {"method": "r²SCAN", "program": "our DFT code", "energy_above_hull_meV_per_atom": 0, "magnetic_order": "none"}, "notes_on_the_results": {"notes": ["Within 1.5 eV of the Fermi level the density of states, per eV and atom and averaged over about 0.1 eV, is highest (0.99) at −1.10 eV. Within 1.5 eV of the Fermi level it is lowest (0.20) at +1.00 eV."]}, "run_times": {"this_property": ["Our DFT code, r²SCAN single point with density of states (20 atoms, 192 k-points, 1,078-point k-mesh for the density of states): 44 s on 16 vCPUs (AMD EPYC)."]}}